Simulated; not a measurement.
{"formula": "TiNbSbO6", "space_group": "P-1", "property": "Seebeck coefficient against doping and temperature", "of": {"carriers": "electrons"}, "method": {"name": "Boltzmann equation at a constant relaxation time, on r²SCAN's bands with spin–orbit coupling", "program": "The DFT code and BoltzTraP2 26.3.1", "known_error": "In our only tests with gaps over 1 eV in r²SCAN, on three oxides and TiCoSb, whose gaps reach 2.2 eV, it fell short of all 14 measured coefficients, typically by a third. Our checks add no k-points between the lines that a note describes, so a value can occasionally be off by several times what they show, above all where many bands cross near an edge, as in a supercell."}, "notes": ["Each mass is that of one parabolic band with as many electrons and the same conductivity or Seebeck coefficient.", "The values without an axis are for grains of all orientations side by side. In so low a symmetry the axes are the conductivity's principal ones, which are found anew at each doping and temperature.", "While one sign of carrier conducts, the coefficient depends on how the relaxation time changes with energy, and not on its length. The second set of values has scattering in proportion to the density of states, which in doped crystals missed measurements by more, nearly always falling short, and sometimes had the wrong sign.", "Doping only moves the Fermi level in the static crystal's bands, which is crude at 10²¹ per cm³. Phonon drag and polarons are left out, and whether the crystal can be so doped or so heated isn't calculated.", "The remaining notes are on the crystal's structure and ground state.", "The gap in r²SCAN is typically 20 to 30% too narrow, by our tests."], "caution": "Some of these results are doubtful; see the notes after them.", "structure": {"cell": {"a": 4.847, "b": 5.523, "c": 8.641, "alpha": 91.48, "beta": 106.28, "gamma": 90.81}, "sites": [["Ti", "2i", 0.0691, 0.3227, 0.152], ["Nb", "2i", 0.4107, 0.1816, 0.848], ["Sb", "2i", 0.3011, 0.7439, 0.5014], ["O", "2i", 0.0952, 0.9237, 0.7768], ["O", "2i", 0.1754, 0.4317, 0.7751], ["O", "2i", 0.2211, 0.6531, 0.0603], ["O", "2i", 0.3397, 0.1536, 0.0622], ["O", "2i", 0.3501, 0.4164, 0.3616], ["O", "2i", 0.4852, 0.0853, 0.6358]], "relaxed_in": "r²SCAN", "starting_structure": "a calculated one from the Materials Project"}, "values": {"net_doping_per_cm3": [1e+18, 1e+19, 1e+20, 1e+21], "seebeck_coefficient_microvolt_per_K": {"300 K": [-751, -553, -358, -176], "600 K": [-820, -622, -424, -226], "900 K": [-848, -650, -451, -252]}, "seebeck_coefficient_with_scattering_by_density_of_states_microvolt_per_K": {"300 K": [-626, -428, -239, -106], "600 K": [-767, -569, -373, -192], "900 K": [-826, -628, -430, -239]}, "seebeck_coefficient_by_axis_microvolt_per_K": {"best conducting": {"300 K": [-746, -548, -353, -172], "600 K": [-819, -621, -423, -226], "900 K": [-849, -650, -452, -253]}, "second": {"300 K": [-754, -556, -361, -181], "600 K": [-822, -624, -426, -228], "900 K": [-848, -649, -451, -252]}, "third": {"300 K": [-759, -560, -364, -175], "600 K": [-820, -621, -423, -225], "900 K": [-846, -648, -449, -250]}}, "conductivity_over_relaxation_time_1e18_per_ohm_m_s": {"300 K": [0.0084, 0.083, 0.82, 7.5], "600 K": [0.0061, 0.061, 0.61, 5.8], "900 K": [0.005, 0.05, 0.49, 4.7]}, "conductivity_over_relaxation_time_by_axis_1e18_per_ohm_m_s": {"best conducting": {"300 K": [0.011, 0.11, 1.1, 10], "600 K": [0.0082, 0.082, 0.81, 7.7], "900 K": [0.0066, 0.066, 0.66, 6.3]}, "second": {"300 K": [0.0091, 0.091, 0.9, 8.2], "600 K": [0.0069, 0.069, 0.68, 6.5], "900 K": [0.0056, 0.056, 0.56, 5.3]}, "third": {"300 K": [0.0045, 0.045, 0.45, 4.1], "600 K": [0.0034, 0.034, 0.34, 3.2], "900 K": [0.0027, 0.027, 0.27, 2.6]}}, "fermi_level_above_the_conduction_band_bottom_eV": {"300 K": [-0.15, -0.09, -0.03, 0.04], "600 K": [-0.37, -0.25, -0.13, 0.0], "900 K": [-0.61, -0.43, -0.25, -0.06]}, "conductivity_mass_in_electron_masses": {"300 K": [3.4, 3.4, 3.4, 3.8], "600 K": [4.6, 4.6, 4.6, 4.9], "900 K": [5.7, 5.7, 5.7, 5.9]}, "seebeck_mass_in_electron_masses": {"300 K": [7.4, 7.4, 7.5, 7.8], "600 K": [6.3, 6.3, 6.3, 6.0], "900 K": [5.2, 5.2, 5.2, 5.0]}, "highest_power_factor_over_relaxation_time_1e10_W_per_m_K2_s": {"300 K": 23, "600 K": 30, "900 K": 30}, "doping_at_that_power_factor_per_cm3": {"300 K": 1e+21, "600 K": 1e+21, "900 K": 1e+21}, "seebeck_coefficient_at_that_power_factor_microvolt_per_K": {"300 K": -176, "600 K": -226, "900 K": -252}, "gap_of_these_bands_eV": 2.59}, "ground_state": {"method": "r²SCAN", "program": "dft", "energy_above_hull_meV_per_atom": 7, "magnetic_order": "none"}, "notes_on_the_results": {"notes": ["The bands have a gap of 2.59 eV, against a gap of 2.59 eV without spin–orbit coupling.", "Within 0.3 eV of their bottom, the conduction bands have minima at the zone-boundary point k = (0, 0, 0.5) (one valley), at a point near k = (0.25, 0.29, −0.15) (2 valleys, 0.03 eV higher), at the zone-boundary point k = (0, 0, 0.5) (one valley, 0.04 eV higher), at a point near k = (0.26, 0.44, −0.04) (2 valleys, 0.12 eV higher) and further off at other points. Here k is in the reciprocal axes of the conventional cell. Valleys with a barrier of under 15 meV between them count as one. Where two bands cross, the interpolation can make the crossing look like a valley.", "The sums count the calculated bands' states within 1.2 eV of the band edges, with BoltzTraP2's limit on the Fermi function's argument (fd._FD_XMAX) set to 60. For the second set, our script finds the mean squared velocity at each energy in bins of 0.005 meV, on up to eight randomly shifted k-meshes.", "BoltzTraP2 interpolated the bands from 1,864 k-points that symmetry leaves distinct, and misses further points near the edges by about 1 meV. The crystal's lattice planes lie up to 8.3 Å apart, so each k-point near a band edge was put on a line of 12 across the zone, at right angles to those planes. As a check, the sums were repeated with lines of half as many, and with a Fourier series that is smoother from one line to the next, each time with other random shifts. That changes the given tables of Seebeck coefficients and conductivities by 1% or less, with a coefficient's size taken as at least 86 μV/K and at most 500.", "The highest power factor is sought among the dopings of 10¹⁷ to 10²¹ per cm³ that give the coefficient the carriers' own sign, and leave the Fermi level within 0.5 eV of the gap. At 300, 600 and 900 K it is still rising at one of those limits."]}, "run_times": {"this_property": ["r²SCAN+SOC single point with band energies, 4 runs (18 atoms, 48 k-points): from 44 s (bands at 170 k-points) to 2.2 min (bands at 149 k-points) on 16 vCPUs, summing to 5.5 min.", "r²SCAN+SOC single point with band energies, 6 runs (18 atoms, 48 k-points): from 82 s to 3.4 min (both of those: bands at 222 k-points) on 16 vCPUs (Intel Xeon), summing to 14 min.", "BoltzTraP2, band interpolation and Boltzmann transport, 3 runs (18 atoms, 14 bands): from 50 s (1,309 irreducible k-points) to 66 s (1,864 irreducible k-points) on 4 vCPUs (AMD EPYC), summing to 2.9 min.", "BoltzTraP2, band interpolation and search for valleys (18 atoms, 14 bands, 539 irreducible k-points): 5 s on 4 vCPUs (AMD EPYC).", "Together these used 5.3 vCPU-hours."]}}